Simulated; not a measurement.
{"formula": "Nd2O2Te", "space_group": "I4/mmm", "property": "electronic permittivity and Born charges", "method": {"name": "HSE06 perturbation theory, with the ions held, on the structure from r²SCAN", "program": "our DFT code", "known_error": "In our tests of HSE06 on 19 crystals without moments, the electronic permittivity was typically 2% from the measured one, and at worst 35% too low, but no tested crystal had 4f in the core."}, "notes": ["The indices and the reflectance, at normal incidence, hold well below the gap and above the vibrations, and the polarisability is by Clausius and Mossotti's relation. A single permittivity is a mean over directions, and the single index and the reflectance follow from the mean electronic permittivity. The principal indices are listed lowest first, and the birefringence is their spread.", "Tensors have x along a and y in the plane of a and b, and a Born tensor is that of the atom at its site's listed position, with a row for each direction of the field.", "The structure's stability wasn't tested in HSE06.", "The values leave out spin–orbit coupling.", "The remaining notes are on the crystal's structure and ground state.", "Nd is calculated as trivalent, with its 4f electrons held in the core, so their moment and levels are left out. Its PAW file is pslibrary's, regenerated with an added f projector that was set by agreement with VASP.", "The gap in r²SCAN is typically 20 to 30% too narrow, by our tests.", "With spin–orbit coupling a gap in r²SCAN is usually too narrow, so it needn't be nearer the real one than the gap without.", "The ground state's values with spin–orbit coupling are our DFT code's without it, plus the changes that VASP finds in r²SCAN, since our DFT code can't add it with our PAW files that hold 4f electrons in the core."], "caution": "The crystal's structure or ground state is in some doubt; see the notes after the results.", "structure": {"cell": {"a": 4.061, "c": 12.943}, "sites": [["Nd", "4e", 0, 0, 0.34], ["O", "4d", 0, 0.5, 0.25], ["Te", "2a", 0, 0, 0]], "relaxed_in": "r²SCAN", "starting_structure": "a measured one from the Crystallography Open Database"}, "values": {"electronic_permittivity": 6.06, "refractive_index": 2.46, "principal_refractive_indices": [2.29, 2.542, 2.542], "birefringence": 0.252, "reflectance_below_the_gap": 0.178, "electronic_polarisability_Å3_per_formula_unit": 16.0, "electronic_permittivity_tensor": [[6.46, 0, 0], [0, 6.46, 0], [0, 0, 5.25]], "born_charges_e": [{"site": "Nd", "mean": 4.24, "tensor": [[4.42, 0, 0], [0, 4.42, 0], [0, 0, 3.88]]}, {"site": "O", "mean": -2.99, "tensor": [[-3.02, 0, 0], [0, -3.02, 0], [0, 0, -2.91]]}, {"site": "Te", "mean": -2.5, "tensor": [[-2.79, 0, 0], [0, -2.79, 0], [0, 0, -1.93]]}]}, "ground_state": {"method": "r²SCAN", "program": "our DFT code", "energy_above_hull_meV_per_atom": 0, "magnetic_order_without_4f_moments": "none"}, "notes_on_the_results": {"notes": ["The remaining notes are on the crystal's structure and ground state.", "The ground state's band edges weren't searched for again with spin–orbit coupling, so its gap with that may be too wide."]}, "run_times": {"this_property": ["Our DFT code, HSE06 single point (5 atoms, 36 k-points): 17 s on 16 vCPUs (AMD EPYC).", "Our DFT code, HSE06 DFPT permittivity and Born charges with their ground state (5 atoms, 36 k-points, 864-point k-mesh for the field's response in a reduced basis, 1,176-point k-mesh for the sum of the electric susceptibility, 18-point k-mesh for the exact exchange in that response): 4.6 min on 32 vCPUs (AMD EPYC).", "Together these used 2.5 vCPU-hours."]}}